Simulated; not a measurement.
{"formula": "Cu2ZnSnS4", "space_group": "I-4", "property": "phonon spectrum", "method": {"name": "harmonic phonons by finite displacements in r²SCAN", "program": "The DFT code for the forces and phonopy 4.13 for the interpolation, with our own scripts for the force constants and sums", "known_error": "In our tests of r²SCAN on insulators without moments, the highest optical frequency at Γ, without any longitudinal shift, was typically 1.3% from the measured one (91 crystals) and the entropy at 298 K 1.2% (62), with nine in ten within about 6 and 4%, but one soft polar mode was 30% too low."}, "notes": ["The force constants are from frozen waves at 4 distinct wavevectors, on a superlattice that is at least 10 Å across.", "The LO–TO splitting is from Born charges and ε∞ found by perturbation theory with r²SCAN.", "The optical frequencies at Γ are without the shift of the longitudinal modes.", "The sums over the modes are given whether or not the crystal survives to each temperature, and leave out anharmonicity and thermal expansion.", "An instability between the calculated wavevectors could be missed, as could a weak one to a uniform strain.", "The Debye temperature is that of a Debye spectrum with the same mean frequency, and can lie far from the usual one, which rests on the sound waves.", "The dispersion's lines are in the reciprocal axes of the conventional cell, and run from Γ up to the wave that doubles the primitive cell. A point with * is interpolated, which is least sure for the lowest branches, and can make a real mode imaginary. At ζ = 0 the longitudinal modes have their shift for that direction.", "Wavevectors q are in the reciprocal axes of the conventional cell.", "The values leave out spin–orbit coupling.", "The remaining notes are on the crystal's structure and ground state.", "r²SCAN puts Cu's and Ag's filled d levels too high, so such a compound's gap is typically 0.6 to 1.1 eV too narrow, and can close."], "structure": {"cell": {"a": 5.414, "c": 10.823}, "sites": [["Cu", "2a", 0, 0, 0], ["Cu", "2c", 0, 0.5, 0.25], ["Zn", "2b", 0, 0, 0.5], ["Sn", "2d", 0, 0.5, 0.75], ["S", "8g", 0.2422, 0.2642, 0.3791]], "relaxed_in": "r²SCAN", "starting_structure": "a measured one from the Crystallography Open Database"}, "values": {"has_imaginary_modes": false, "highest_frequency_cm-1": 358, "optical_frequencies_at_gamma_cm-1": [77, 77, 89, 99, 100, 100, 149, 149, 167, 236, 248, 248, 284, 289, 289, 290, 313, 323, 331, 331, 344], "highest_longitudinal_frequency_at_gamma_cm-1": 358, "frequencies_at_zone_boundary_cm-1": {"q = (1/2, 1/2, 0)": [61, 62, 62, 65, 70, 70, 93, 96, 135, 144, 154, 155, 248, 252, 261, 262, 278, 293, 306, 310, 327, 328, 334, 348], "q = (1/2, 0, 1/2)": [64, 68, 77, 80, 80, 86, 100, 100, 124, 136, 152, 153, 247, 262, 264, 266, 283, 287, 301, 307, 315, 331, 350, 353], "q = (0, 0, 1)": [66, 66, 73, 73, 78, 78, 83, 86, 118, 134, 158, 158, 254, 254, 259, 271, 287, 287, 306, 308, 321, 330, 330, 357]}, "dispersion_cm-1": {"(ζ, 0, 0)": {"ζ = 0": [0, 0, 0, 77, 77, 89, 99, 100, 100, 149, 149, 167, 236, 248, 260, 284, 289, 290, 296, 313, 323, 331, 344, 344], "ζ = 1/4*": [40, 46, 67, 78, 79, 85, 94, 99, 101, 148, 149, 162, 240, 254, 259, 280, 285, 286, 301, 310, 321, 331, 346, 349], "ζ = 1/2*": [66, 68, 71, 73, 87, 93, 96, 99, 120, 141, 147, 156, 247, 261, 262, 272, 280, 286, 300, 308, 316, 331, 350, 353], "ζ = 3/4*": [67, 71, 73, 77, 82, 84, 87, 91, 123, 137, 152, 157, 251, 258, 264, 269, 284, 288, 301, 309, 313, 330, 344, 355], "ζ = 1": [66, 66, 73, 73, 78, 78, 83, 86, 118, 134, 158, 158, 254, 254, 259, 271, 287, 287, 306, 308, 321, 330, 330, 357]}, "(ζ, ζ, 0)": {"ζ = 0": [0, 0, 0, 77, 77, 89, 99, 100, 100, 149, 149, 167, 236, 248, 260, 284, 289, 290, 296, 313, 323, 331, 344, 344], "ζ = 1/8*": [25, 33, 53, 77, 80, 86, 95, 99, 101, 149, 150, 164, 238, 250, 261, 282, 285, 289, 298, 314, 321, 332, 340, 351], "ζ = 1/4*": [45, 61, 75, 76, 79, 91, 93, 95, 101, 148, 151, 160, 242, 253, 261, 275, 279, 289, 304, 313, 317, 332, 340, 353], "ζ = 3/8*": [58, 66, 67, 74, 76, 77, 87, 98, 123, 147, 152, 157, 246, 253, 260, 266, 278, 291, 308, 309, 319, 332, 338, 350], "ζ = 1/2": [61, 62, 62, 65, 70, 70, 93, 96, 135, 144, 154, 155, 248, 252, 261, 262, 278, 293, 306, 310, 327, 328, 334, 348]}, "(0, 0, ζ)": {"ζ = 0": [0, 0, 0, 77, 77, 90, 99, 100, 100, 149, 149, 167, 248, 248, 255, 284, 289, 289, 290, 318, 323, 331, 331, 358], "ζ = 1/4*": [21, 21, 37, 77, 77, 89, 97, 98, 98, 151, 151, 164, 249, 249, 254, 284, 289, 289, 292, 316, 323, 331, 331, 358], "ζ = 1/2*": [40, 40, 71, 76, 76, 87, 92, 92, 93, 154, 154, 157, 252, 252, 254, 281, 288, 288, 296, 315, 322, 330, 330, 358], "ζ = 3/4*": [57, 57, 74, 74, 84, 84, 84, 89, 101, 145, 157, 157, 254, 254, 257, 275, 288, 288, 301, 313, 321, 330, 330, 358], "ζ = 1": [66, 66, 73, 73, 78, 78, 83, 86, 118, 134, 158, 158, 254, 254, 259, 271, 287, 287, 306, 308, 321, 330, 330, 357]}}, "density_of_states": {"bin_width_cm-1": 20, "percent_of_modes": [0, 1, 3, 16, 14, 2, 3, 12, 0, 0, 0, 0, 9, 9, 8, 11, 6, 7]}, "mean_frequency_cm-1": 198, "mean_frequency_by_element_cm-1": {"Cu": 113, "Zn": 145, "Sn": 141, "S": 267}, "debye_temperature_of_the_mean_frequency_K": 379, "widest_gap_cm-1": 69, "branch_groups": [{"branches": 12, "range_cm-1": [0, 167], "kinetic_energy_percent": {"Cu": 45, "Sn": 20, "Zn": 20, "S": 14}}, {"branches": 12, "range_cm-1": [236, 358], "kinetic_energy_percent": {"S": 86}}], "zero_point_energy_meV_per_atom": 36.8, "vibrational_free_energy_meV_per_atom": {"50 K": 36, "100 K": 32, "200 K": 14, "298 K": -14, "600 K": -141, "1000 K": -370}, "vibrational_entropy_J_per_K_mol_atoms": {"50 K": 3.8, "100 K": 10.9, "200 K": 23.0, "298 K": 31.7, "600 K": 48.3, "1000 K": 60.8}, "isochoric_heat_capacity_J_per_K_mol_atoms": {"50 K": 7.0, "100 K": 13.8, "200 K": 20.5, "298 K": 22.7, "600 K": 24.4, "1000 K": 24.7}, "isochoric_specific_heat_at_298_K_J_per_g_K": 0.414, "mean_on_site_force_constant_N_per_m": {"Cu": 60, "Zn": 104, "Sn": 208, "S": 147}, "rms_displacement_along_one_axis_at_298_K_Å": {"Cu": 0.124, "Zn": 0.107, "Sn": 0.091, "S": 0.094}, "rms_displacement_along_one_axis_at_0_K_Å": {"Cu": 0.053, "Zn": 0.048, "Sn": 0.038, "S": 0.05}, "rms_displacement_by_axis_at_298_K_Å": {"Cu": {"c": 0.123, "perpendicular to c": 0.124}, "Zn": {"c": 0.106, "perpendicular to c": 0.108}, "Sn": {"c": 0.09, "perpendicular to c": 0.092}, "S": {"c": 0.095, "perpendicular to c": 0.094}}}, "measured": ["The measured heat capacity is 23.75 J/(K·mol of atoms), at room temperature, by relaxation calorimetry (Bourgès et al., 2024).", "The measured highest Raman-active phonon that isn't an LO mode is 352 cm⁻¹, by polarised Raman scattering, on a single crystal (Guc et al., Scientific Reports, 2016).", "A measured heat capacity is at constant pressure, and so tends to lie above one at constant volume. It also includes any share of the spins and of the conduction electrons.", "A measured frequency includes anharmonicity, which a harmonic one leaves out, and a mode that the measurement doesn't see can lie higher.", "Measured: Debye temperature 302 K (single crystal, calorimetric, heat capacity below 7 K).", "Measured: Debye temperature 294 K (polycrystal, calorimetric, relaxation calorimetry).", "Measured: heat capacity 190 J/(mol K) (polycrystal, 295 K, relaxation calorimetry)."], "ground_state": {"method": "r²SCAN", "program": "dft", "energy_above_hull_meV_per_atom": 2, "magnetic_order": "none"}, "notes_on_the_results": {"notes": ["The zone's boundary is listed only where a wave doubles the cell. The softest mode there has 36% of its kinetic energy on Cu, 32% on Sn, 21% on S and 12% on Zn."]}, "run_times": {"this_property": ["r²SCAN single point (8 atoms, 8×8×8 k-mesh): 34 s on 4 vCPUs (AMD EPYC).", "r²SCAN single point, 58 runs: from 14 s (8 atoms, 8×8×8 k-mesh) to 69 s (16 atoms, 256 k-points) on 16 vCPUs, summing to 28 min.", "r²SCAN DFPT permittivity and Born charges with their ground state (8 atoms, 245 k-points, further k-points of its own for the field's response): 53 s on 16 vCPUs (AMD EPYC).", "phonopy, phonon spectrum and thermal properties from given force constants (8 atoms): 4 s on 4 vCPUs (AMD EPYC).", "phonopy, phonon density of states from given force constants (8 atoms): 3 s on 4 vCPUs (AMD EPYC).", "phonopy, phonon dispersion from given force constants (8 atoms): 2 s on 4 vCPUs (AMD EPYC).", "Together these used 7.8 vCPU-hours."]}}